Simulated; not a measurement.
{"series": "Ions by the loss of Me from MMe3(dmp), in the gas", "what_changes": "the central atom, M", "about": "These values are gathered from the members' own records, and the series may have further members that aren't given here. A pair of members is compared in the methods that have both. The methods disagree on it if two put it in opposite orders, each by more than any stated margin, and it's otherwise too close to tell if one is within that margin. Signs are counted likewise. A percentage is null where the mean size is within the margin. Agreement between methods doesn't show that they're right.", "quantities": [{"quantity": "the threshold at 0 K of dissociative attachment, with the electron on what is lost, in eV", "methods_and_checks": ["A threshold is the least energy that an electron has to bring for the parts at rest, with no barrier or resonance calculated, and a negative one means that the step gives out energy. Single points in PySCF, in a triple-zeta basis with diffuse functions (quadruple zeta for CCSD(T)), on ωB97X-D3(BJ) structures, with a shared spin–orbit shift and, unless the value is vertical, zero-point energy. A member may never have been made. Each ion has the lowest form that any start reached. Other isomers weren't searched for, and may lie lower. Thresholds of attachment aren't checked against measurements."], "members": [{"member": "e⁻ + SiMe3(dmp) → SiMe2(dmp) + CH3⁻", "ωB97M-V": 3.93, "PBE0-D3(BJ)": 3.81, "r²SCAN-D4": 3.7, "B2GP-PLYP-D3(BJ)": 3.86}, {"member": "e⁻ + GeMe3(dmp) → GeMe2(dmp) + CH3⁻", "ωB97M-V": 3.35, "PBE0-D3(BJ)": 3.35, "r²SCAN-D4": 3.23, "B2GP-PLYP-D3(BJ)": 3.38}, {"member": "e⁻ + SnMe3(dmp) → SnMe2(dmp) + CH3⁻", "ωB97M-V": 2.89, "PBE0-D3(BJ)": 2.87, "r²SCAN-D4": 2.73, "B2GP-PLYP-D3(BJ)": 2.9}], "agreement": {"margin": 0.05, "all methods": {"on_each_member's_sign": {"agree": 3, "disagree": 0}, "on_each_pair's_order": {"agree": 3, "disagree": 0}}, "PBE0-D3(BJ) against ωB97M-V": {"on_each_member's_sign": {"agree": 3, "disagree": 0}, "on_each_pair's_order": {"agree": 3, "disagree": 0}, "mean_difference": -0.0467, "mean_absolute_difference_as_percent_of_the_mean_size": 1.4, "mean_absolute_difference_in_changes_between_members_as_percent_of_their_mean_size": 11.5}, "r²SCAN-D4 against ωB97M-V": {"on_each_member's_sign": {"agree": 3, "disagree": 0}, "on_each_pair's_order": {"agree": 3, "disagree": 0}, "mean_difference": -0.17, "mean_absolute_difference_as_percent_of_the_mean_size": 5.0, "mean_absolute_difference_in_changes_between_members_as_percent_of_their_mean_size": 10.6}, "B2GP-PLYP-D3(BJ) against ωB97M-V": {"on_each_member's_sign": {"agree": 3, "disagree": 0}, "on_each_pair's_order": {"agree": 3, "disagree": 0}, "mean_difference": -0.01, "mean_absolute_difference_as_percent_of_the_mean_size": 1.1, "mean_absolute_difference_in_changes_between_members_as_percent_of_their_mean_size": 9.6}}}, {"quantity": "the threshold at 0 K of dissociative ionisation, in eV", "methods_and_checks": ["A threshold is the least energy that an electron has to bring for the parts at rest, with no barrier or resonance calculated, and a negative one means that the step gives out energy. Single points in PySCF, in a triple-zeta basis with diffuse functions (quadruple zeta for CCSD(T)), on ωB97X-D3(BJ) structures, with a shared spin–orbit shift and, unless the value is vertical, zero-point energy. A member may never have been made. Each ion has the lowest form that any start reached. Other isomers weren't searched for, and may lie lower. The check that follows covers only the members that are marked as within it. On 16 measured thresholds of dissociative ionisation (of halomethanes, three hydrides and three carbonyls), ωB97M-V is off by a mean of 0.25 eV (2.1%), which passes the limit of 3% that was set beforehand, as do its trends."], "members": [{"member": "e⁻ + SiMe3(dmp) → SiMe2(dmp)⁺ (rearranged) + CH3 + 2 e⁻", "note": "SiMe2(dmp)⁺ has 1 new Si–N contact at a bonding distance (1.90 Å). So this value isn't comparable with an intact ion's.", "ωB97M-V": 7.48, "PBE0-D3(BJ)": 7.44, "r²SCAN-D4": 7.35, "B2GP-PLYP-D3(BJ)": 7.38}, {"member": "e⁻ + GeMe3(dmp) → GeMe2(dmp)⁺ (rearranged) + CH3 + 2 e⁻", "note": "GeMe2(dmp)⁺ has 1 new Ge–N contact at a bonding distance (2.02 Å). So this value isn't comparable with an intact ion's.", "ωB97M-V": 7.44, "PBE0-D3(BJ)": 7.37, "r²SCAN-D4": 7.27, "B2GP-PLYP-D3(BJ)": 7.31}, {"member": "e⁻ + SnMe3(dmp) → SnMe2(dmp)⁺ + CH3 + 2 e⁻", "ωB97M-V": 7.37, "PBE0-D3(BJ)": 7.26, "r²SCAN-D4": 7.16, "B2GP-PLYP-D3(BJ)": 7.2}], "agreement": {"margin": 0.05, "all methods": {"on_each_member's_sign": {"agree": 3, "disagree": 0}, "on_each_pair's_order": {"agree": 2, "disagree": 0, "too_close_to_tell": 1}}, "PBE0-D3(BJ) against ωB97M-V": {"on_each_member's_sign": {"agree": 3, "disagree": 0}, "on_each_pair's_order": {"agree": 2, "disagree": 0, "too_close_to_tell": 1}, "mean_difference": -0.0733, "mean_absolute_difference_as_percent_of_the_mean_size": 1.0, "mean_absolute_difference_in_changes_between_members_as_percent_of_their_mean_size": 63.6}, "r²SCAN-D4 against ωB97M-V": {"on_each_member's_sign": {"agree": 3, "disagree": 0}, "on_each_pair's_order": {"agree": 2, "disagree": 0, "too_close_to_tell": 1}, "mean_difference": -0.17, "mean_absolute_difference_as_percent_of_the_mean_size": 2.3, "mean_absolute_difference_in_changes_between_members_as_percent_of_their_mean_size": 72.7}, "B2GP-PLYP-D3(BJ) against ωB97M-V": {"on_each_member's_sign": {"agree": 3, "disagree": 0}, "on_each_pair's_order": {"agree": 2, "disagree": 0, "too_close_to_tell": 1}, "mean_difference": -0.133, "mean_absolute_difference_as_percent_of_the_mean_size": 1.8, "mean_absolute_difference_in_changes_between_members_as_percent_of_their_mean_size": 63.6}}}, {"quantity": "the threshold at 0 K of dissociative attachment, with the electron on what remains, in eV", "methods_and_checks": ["A threshold is the least energy that an electron has to bring for the parts at rest, with no barrier or resonance calculated, and a negative one means that the step gives out energy. Single points in PySCF, in a triple-zeta basis with diffuse functions (quadruple zeta for CCSD(T)), on ωB97X-D3(BJ) structures, with a shared spin–orbit shift and, unless the value is vertical, zero-point energy. A member may never have been made. Each ion has the lowest form that any start reached. Other isomers weren't searched for, and may lie lower. Thresholds of attachment aren't checked against measurements."], "members": [{"member": "e⁻ + SiMe3(dmp) → SiMe2(dmp)⁻ + CH3", "ωB97M-V": 3.01, "PBE0-D3(BJ)": 2.97, "r²SCAN-D4": 2.82, "B2GP-PLYP-D3(BJ)": 2.98}, {"member": "e⁻ + GeMe3(dmp) → GeMe2(dmp)⁻ + CH3", "ωB97M-V": 2.13, "PBE0-D3(BJ)": 2.14, "r²SCAN-D4": 1.91, "B2GP-PLYP-D3(BJ)": 2.14}, {"member": "e⁻ + SnMe3(dmp) → SnMe2(dmp)⁻ (rearranged) + CH3", "note": "SnMe2(dmp)⁻ has 1 stretched or broken Sn–N bond (5.68 Å). So this value isn't comparable with an intact ion's.", "ωB97M-V": 1.42, "PBE0-D3(BJ)": 1.37, "r²SCAN-D4": 1.12, "B2GP-PLYP-D3(BJ)": 1.34}], "agreement": {"margin": 0.05, "all methods": {"on_each_member's_sign": {"agree": 3, "disagree": 0}, "on_each_pair's_order": {"agree": 3, "disagree": 0}}, "PBE0-D3(BJ) against ωB97M-V": {"on_each_member's_sign": {"agree": 3, "disagree": 0}, "on_each_pair's_order": {"agree": 3, "disagree": 0}, "mean_difference": -0.0267, "mean_absolute_difference_as_percent_of_the_mean_size": 1.5, "mean_absolute_difference_in_changes_between_members_as_percent_of_their_mean_size": 3.8}, "r²SCAN-D4 against ωB97M-V": {"on_each_member's_sign": {"agree": 3, "disagree": 0}, "on_each_pair's_order": {"agree": 3, "disagree": 0}, "mean_difference": -0.237, "mean_absolute_difference_as_percent_of_the_mean_size": 10.8, "mean_absolute_difference_in_changes_between_members_as_percent_of_their_mean_size": 6.9}, "B2GP-PLYP-D3(BJ) against ωB97M-V": {"on_each_member's_sign": {"agree": 3, "disagree": 0}, "on_each_pair's_order": {"agree": 3, "disagree": 0}, "mean_difference": -0.0333, "mean_absolute_difference_as_percent_of_the_mean_size": 1.8, "mean_absolute_difference_in_changes_between_members_as_percent_of_their_mean_size": 5.7}}}]}